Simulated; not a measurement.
{"formula": "Ca3NF3", "space_group": "Pm-3m", "property": "spin–orbit splittings at the band edges", "method": {"name": "r²SCAN with spin–orbit coupling", "program": "dft", "known_error": "In our tests on 11 semiconductors with no atom heavier than tellurium, r²SCAN's split-off energies were typically 5% under the measured ones (in Carrier and Wei, arXiv:cond-mat/0403409), while its gaps are usually too narrow, and its spin splittings have had only one test against measurement (Sakano et al., arXiv:1205.3005)."}, "notes": ["The bands, and so the gap, were made self-consistent with spin–orbit coupling, with no atom moved.", "The crystal has an inversion, which with time reversal keeps every level twofold, so no band's spins are split.", "The remaining notes are on the crystal's structure and ground state.", "The gap in r²SCAN is typically 20 to 30% too narrow, by our tests."], "values": {"r²SCAN_gap_without_the_coupling_eV": 2.58, "r²SCAN_gap_with_the_coupling_eV": 2.58, "valence_top_at": "Γ", "conduction_bottom_at": "Γ", "valence_split_off_energy_eV": 0.001, "valence_spin_splitting_meV": 0, "valence_spin_splitting_coefficient_α_eV_Å": 0, "conduction_spin_splitting_meV": 0, "conduction_spin_splitting_coefficient_α_eV_Å": 0}, "structure": {"cell": {"a": 4.78}, "sites": [["Ca", "3c", 0, 0.5, 0.5], ["N", "1b", 0.5, 0.5, 0.5], ["F", "3d", 0.5, 0, 0]], "relaxed_in": "r²SCAN", "starting_structure": "a calculated one, made by putting other elements into a structure from the Materials Project or the Crystallography Open Database and relaxing it with the learned potential PET-OMat"}, "ground_state": {"method": "r²SCAN", "program": "dft", "energy_above_hull_meV_per_atom": 33, "magnetic_order": "none"}, "notes_on_the_results": {"notes": ["Without the coupling, the valence edge at Γ is a threefold level. The coupling splits it by under 3.0 meV.", "Without the coupling, the conduction edge isn't a threefold level that lies clear of the other bands, so it gets no split-off energy."]}, "run_times": {"this_property": ["r²SCAN+SOC single point with band energies (7 atoms, 5×5×5 k-mesh, with a search for the band edges over many further k-points): 8 s on 16 vCPUs (AMD EPYC)."]}}